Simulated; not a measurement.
{"formula": "La2CoPtC", "space_group": "P4/mmm", "property": "Bader charges", "method": {"name": "r²SCAN, with Bader's analysis of the density", "program": "our DFT code", "known_error": "In our tests on over 100 crystals, our DFT code's and VASP's mean charges of an element differed by 0.01 e in the median, and by about 0.3 e at most, in perchlorates, where our DFT code's match a calculation with all the electrons."}, "notes": ["A Bader charge is not an oxidation state: in a salt it's usually smaller, and in an alloy it also counts how the atoms share the space.", "Our own script averages the atoms' charges, and gives any maximum of the density on a bond between two like atoms of a non-metal or metalloid to those atoms.", "Electrons between the atoms, as in an electride, count as an atom's unless the density has a maximum there.", "The values leave out spin–orbit coupling.", "The remaining notes are on the crystal's structure and ground state.", "r²SCAN puts the magnetic metals Cr, Fe and Co too low in energy beside many of their compounds, so one that has been made can seem unstable, most of all where that element is among its competing phases.", "r²SCAN can give a metal moments that are too large, or that the real one lacks, and can choose the wrong order."], "structure": {"cell": {"a": 5.31, "c": 3.626}, "sites": [["La", "2e", 0, 0.5, 0.5], ["Co", "1a", 0, 0, 0], ["Pt", "1c", 0.5, 0.5, 0], ["C", "1b", 0, 0, 0.5]], "relaxed_in": "r²SCAN", "starting_structure": "a calculated one from the Alexandria database"}, "values": {"mean_charges_e": {"La": 1.57, "Co": -0.05, "Pt": -1.55, "C": -1.55}, "mean_basin_volumes_Å3": {"La": 21.0, "Co": 16.5, "Pt": 30.4, "C": 13.3}}, "ground_state": {"method": "r²SCAN", "program": "our DFT code", "energy_above_hull_meV_per_atom": 87, "magnetic_order": "antiferromagnetic"}, "run_times": {"this_property": ["Our DFT code, r²SCAN single point with Bader charges (10 atoms, 512 k-points, spin-polarised): 35 s on 16 vCPUs (AMD EPYC)."]}}